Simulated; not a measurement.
{"material": "amorphous SiO₂/largely crystalline HfO₂ with an oxide layer of 75% Ba and 25% Po", "family": "dipole layers between amorphous silica and largely crystalline hafnia", "design": {"dopant": "Ba", "codopant": "Po", "share": 25}, "added_cations_1e14_per_cm2": {"Ba": 5.44, "Po": 1.81}, "method": "Learned potentials made this structure. NEP89 quenched the two films, and PET-MAD relaxed them, and then, with every mass set to 25 u, melted the middle of the stack at 5000 K, held it at 3200 K for 4.5 ps, cooled it to 1400 K in 9 ps and then to 100 K, and relaxed it. r²SCAN at 500 eV (PAW, Γ point, dipole correction) then relaxed it for up to 12 steps, towards 0.12 eV/Å. Atoms tagged 0 stayed where the potentials put them, and those tagged 2 moved as one body. The undoped stacks' and crystalline oxides' values were calculated beforehand in the DFT code, with the same PAW files. A threshold shift is the vacuum step of a blank, which is the same stack with a layer of HfO₂, less this stack's.", "check_against_measurements": "This method missed its check: for six elements, differences between mean shifts were 0.32 V off, where 0.25 was allowed and predicting no change gives 0.44. That supports a large change's direction, and not its size. The other quantities are unchecked. No measured shift was compared for Ba. No measured shift was compared for Po.", "limits": "There is no silicon channel, gate metal or fixed charge, and the layer was put at the interface by hand. The potentials have no explicit long-range electrostatics. PET-MAD's energies favour large dipoles more than r²SCAN's do, so it probably exaggerates differences between layers. The slab's free faces can set its gap. The melt's height is fixed by an assumed volume for each oxide, which the added thickness mostly repeats.", "note": "This is one small glass. Its step scatters from glass to glass by 0.6 to 1.2 V, depending on the layer, so only the mean of many is a prediction. A state's shares are as the DFT code divides it among the atoms, and another division would give other shares.", "zero_of_the_shifts": "The blank only adds HfO₂ to HfO₂, which should shift nothing, yet its vacuum step lies 0.26 ± 0.05 V from that of the stack with no layer, for an unknown cause. So the zero of these shifts is unsure by about that much, and those from the blank were mostly more negative than the measured ones.", "threshold_shift_of_all_cells_V": {"mean": -1.208, "standard_error": 0.083, "cells": 128, "mean_from_the_stack_with_no_layer": -0.944}, "r2SCAN": {"vacuum_step_hafnia_less_silica_eV": -0.199, "slab_gap_eV": 2.505, "highest_filled_state_shares": {"O": 0.94, "Si": 0.0, "Hf": 0.06, "Ba": 0.0, "Po": 0.0}, "lowest_empty_state_shares": {"O": 0.46, "Si": 0.01, "Hf": 0.05, "Ba": 0.0, "Po": 0.49}, "threshold_shift_V": -0.255, "largest_force_left_eV_per_angstrom": 0.219, "dopants": {"Ba": {"effective_coordination_number": 5.6, "oxygen_bond_angstrom": 2.688, "share_of_its_oxygens_on_Si": 0.59, "share_of_its_oxygens_on_Hf": 0.52}, "Po": {"effective_coordination_number": 3.36, "oxygen_bond_angstrom": 2.059, "share_of_its_oxygens_on_Si": 0.38, "share_of_its_oxygens_on_Hf": 0.62}}, "Si_O_Si_bridges": 43, "oxygens_on_one_Si": 11, "O_O_bonds": 0}, "structure_from_the_learned_potentials": {"cell_angstrom": [10.5, 10.5, 30.0], "elements": "O O Si Si Si O O O Si O O Si O O Si O Si O Si Si O O O O O Si O Si O O O O Si O Si Si O O Si O O O O Si O O O O O O Si O O Si O O O O O O Si O Si O Si Si O O O Si Si O O O O O O O Hf O O Hf O Hf O Hf Hf O Hf O Hf Hf O O Hf O O O Hf O O O O O O Hf O O Hf O O Hf O O Hf O Hf O Hf O Hf Hf Hf O Hf O Hf O O O Hf O O O O O O O O O Hf O O Hf Ba Ba Ba O Ba Ba Po O O O O O Ba O O O Po O", "tags": "111000111001100110111010000111100000001000100111101011110011111010111000221111211121221112211211222122211221112111112111122122111212121122111112111111111111111111", "positions_angstrom": [[6.134, 8.403, 10.108], [0.224, 0.762, 13.106], [2.548, 9.344, 11.166], [5.177, 0.056, 6.988], [10.236, 8.836, 7.374], [8.065, 0.122, 8.687], [6.905, 7.492, 16.313], [3.675, 9.104, 10.026], [4.562, 0.391, 12.501], [1.141, 4.42, 7.767], [4.697, 5.555, 5.807], [9.35, 1.349, 12.566], [8.183, 0.682, 13.542], [2.021, 5.082, 5.402], [1.091, 3.98, 6.201], [7.025, 6.337, 19.322], [8.567, 7.557, 10.771], [6.965, 6.523, 6.95], [9.264, 10.382, 9.769], [4.815, 4.746, 9.643], [1.162, 6.213, 9.684], [5.476, 10.496, 8.551], [3.229, 4.648, 9.372], [4.266, 1.364, 6.589], [8.49, 2.088, 6.958], [3.159, 6.142, 5.933], [2.283, 10.496, 5.617], [5.199, 9.688, 9.906], [8.964, 1.024, 11.03], [1.59, 10.477, 10.572], [5.188, 6.096, 10.395], [9.384, 10.019, 6.578], [2.674, 8.983, 6.131], [4.204, 9.258, 6.708], [2.622, 1.268, 6.601], [8.585, 3.684, 6.614], [8.774, 4.814, 7.795], [2.877, 6.382, 7.52], [1.336, 1.236, 9.558], [6.706, 0.15, 6.381], [2.934, 7.616, 5.249], [1.292, 8.655, 6.962], [3.25, 9.946, 12.539], [8.154, 0.487, 7.109], [1.854, 2.555, 6.022], [8.694, 9.146, 10.822], [10.288, 1.135, 9.081], [6.49, 2.56, 12.769], [5.268, 3.575, 10.685], [9.471, 7.399, 7.181], [5.07, 3.217, 12.274], [7.084, 4.106, 6.023], [1.229, 5.396, 12.3], [6.809, 1.44, 13.913], [5.448, 0.166, 11.178], [7.396, 6.932, 11.741], [10.009, 3.853, 5.768], [5.543, 4.683, 8.171], [4.412, 8.682, 17.107], [8.298, 6.745, 9.375], [0.988, 6.589, 11.291], [4.013, 1.927, 12.382], [8.446, 6.958, 16.456], [2.164, 1.002, 8.161], [5.833, 7.285, 11.288], [2.068, 5.464, 8.583], [6.927, 2.056, 15.389], [1.468, 2.598, 10.374], [4.458, 4.25, 13.312], [8.352, 6.4, 7.813], [6.032, 5.204, 6.697], [10.206, 9.215, 8.954], [9.41, 3.373, 23.106], [1.905, 10.234, 22.488], [9.834, 1.769, 21.035], [4.742, 1.522, 21.05], [9.177, 6.815, 14.959], [0.272, 8.685, 20.473], [3.347, 8.634, 22.936], [7.53, 9.045, 21.151], [7.756, 4.457, 21.148], [5.172, 5.323, 18.437], [9.989, 8.717, 24.751], [5.948, 3.826, 21.897], [1.935, 1.639, 24.413], [3.116, 1.597, 22.75], [5.624, 1.827, 19.275], [5.011, 5.731, 21.92], [8.79, 5.417, 19.581], [4.164, 3.416, 22.902], [8.722, 1.454, 22.902], [0.692, 0.13, 20.796], [7.216, 1.006, 20.114], [6.846, 4.79, 23.647], [6.045, 0.012, 21.804], [7.338, 4.689, 14.63], [9.801, 7.067, 22.865], [7.248, 7.78, 24.678], [5.972, 6.654, 23.726], [4.973, 0.833, 17.686], [9.916, 10.208, 22.611], [1.54, 3.589, 22.613], [2.016, 8.685, 24.566], [6.862, 2.12, 22.507], [9.386, 2.999, 12.6], [0.662, 6.96, 24.326], [1.759, 6.849, 22.628], [3.653, 4.999, 17.234], [6.167, 7.626, 20.687], [2.275, 5.048, 20.588], [1.928, 5.064, 24.636], [0.983, 1.298, 17.35], [9.689, 3.687, 19.208], [9.584, 2.048, 17.126], [8.852, 1.819, 19.112], [2.937, 8.216, 20.997], [8.755, 5.277, 22.867], [5.223, 9.487, 20.059], [0.94, 3.475, 20.577], [5.009, 7.663, 12.566], [0.281, 8.757, 18.339], [3.059, 5.21, 22.927], [0.547, 3.422, 24.307], [4.634, 7.058, 19.305], [8.418, 8.577, 23.273], [9.931, 1.457, 24.594], [3.535, 8.817, 19.064], [10.216, 5.278, 21.181], [7.262, 2.611, 18.147], [7.415, 10.37, 23.27], [1.238, 6.86, 20.57], [9.952, 5.248, 24.647], [1.999, 10.229, 19.095], [5.432, 8.425, 22.489], [7.454, 6.864, 22.254], [9.998, 0.157, 18.95], [3.977, 6.8, 23.988], [4.343, 0.058, 23.174], [5.314, 3.8, 19.77], [1.466, 2.7, 18.758], [7.95, 3.586, 16.409], [1.978, 1.738, 21.08], [10.262, 6.673, 19.064], [0.723, 10.307, 24.2], [9.614, 3.508, 10.049], [4.351, 2.825, 15.899], [5.092, 6.39, 14.7], [9.893, 6.912, 11.45], [10.418, 9.208, 14.466], [1.676, 2.97, 13.07], [6.16, 9.603, 16.946], [0.893, 9.855, 16.691], [9.829, 4.003, 15.221], [6.214, 4.546, 16.904], [5.506, 0.399, 13.852], [9.282, 8.204, 17.078], [1.128, 4.857, 17.214], [8.673, 5.514, 17.252], [1.894, 2.252, 15.943], [1.962, 7.553, 18.599], [9.06, 5.047, 13.692], [1.764, 7.999, 11.604]]}, "structure_after_r2SCAN": {"cell_angstrom": [10.5, 10.5, 30.0], "elements": "O O Si Si Si O O O Si O O Si O O Si O Si O Si Si O O O O O Si O Si O O O O Si O Si Si O O Si O O O O Si O O O O O O Si O O Si O O O O O O Si O Si O Si Si O O O Si Si O O O O O O O Hf O O Hf O Hf O Hf Hf O Hf O Hf Hf O O Hf O O O Hf O O O O O O Hf O O Hf O O Hf O O Hf O Hf O Hf O Hf Hf Hf O Hf O Hf O O O Hf O O O O O O O O O Hf O O Hf Ba Ba Ba O Ba Ba Po O O O O O Ba O O O Po O", "tags": "111000111001100110111010000111100000001000100111101011110011111010111000221111211121221112211211222122211221112111112111122122111212121122111112111111111111111111", "positions_angstrom": [[6.121, 8.366, 10.023], [0.243, 0.835, 13.054], [2.564, 9.372, 11.156], [5.177, 0.056, 6.988], [10.236, 8.836, 7.374], [8.065, 0.122, 8.687], [6.845, 7.602, 16.312], [3.672, 9.122, 10.006], [4.592, 0.378, 12.501], [1.141, 4.42, 7.767], [4.697, 5.555, 5.807], [9.362, 1.406, 12.522], [8.207, 0.686, 13.472], [2.021, 5.082, 5.402], [1.091, 3.98, 6.201], [7.066, 6.416, 19.08], [8.553, 7.595, 10.743], [6.965, 6.523, 6.95], [9.274, 10.399, 9.753], [4.812, 4.726, 9.628], [1.166, 6.222, 9.684], [5.476, 10.496, 8.551], [3.223, 4.661, 9.382], [4.266, 1.364, 6.589], [8.49, 2.088, 6.958], [3.159, 6.142, 5.933], [2.283, 10.496, 5.617], [5.205, 9.674, 9.893], [8.986, 1.054, 10.991], [1.588, 10.496, 10.574], [5.225, 6.037, 10.426], [9.384, 10.019, 6.578], [2.674, 8.983, 6.131], [4.204, 9.258, 6.708], [2.622, 1.268, 6.601], [8.585, 3.684, 6.614], [8.774, 4.814, 7.795], [2.877, 6.382, 7.52], [1.342, 1.244, 9.547], [6.706, 0.15, 6.381], [2.934, 7.616, 5.249], [1.292, 8.655, 6.962], [3.264, 9.953, 12.537], [8.154, 0.487, 7.109], [1.854, 2.555, 6.022], [8.669, 9.183, 10.806], [10.3, 1.137, 9.051], [6.491, 2.562, 12.712], [5.254, 3.5, 10.604], [9.471, 7.399, 7.181], [5.072, 3.203, 12.201], [7.084, 4.106, 6.023], [1.189, 5.488, 12.345], [6.85, 1.459, 13.857], [5.476, 0.124, 11.181], [7.395, 6.968, 11.726], [10.009, 3.853, 5.768], [5.543, 4.683, 8.171], [4.377, 8.997, 16.794], [8.287, 6.744, 9.371], [0.981, 6.636, 11.276], [4.031, 1.909, 12.373], [8.4, 7.114, 16.284], [2.164, 1.002, 8.161], [5.835, 7.287, 11.241], [2.068, 5.464, 8.583], [7.024, 2.114, 15.309], [1.47, 2.618, 10.337], [4.463, 4.291, 13.179], [8.352, 6.4, 7.813], [6.032, 5.204, 6.697], [10.206, 9.215, 8.954], [9.614, 3.587, 22.825], [2.108, 10.448, 22.206], [10.023, 1.978, 20.772], [4.878, 1.497, 20.671], [9.016, 6.969, 14.739], [0.511, 8.887, 20.27], [3.55, 8.848, 22.655], [7.601, 9.203, 20.819], [7.945, 4.617, 20.889], [5.196, 5.425, 18.188], [10.192, 8.931, 24.47], [6.166, 4.07, 21.678], [2.139, 1.853, 24.131], [3.32, 1.811, 22.468], [5.817, 2.094, 19.036], [5.224, 5.99, 21.617], [8.865, 5.531, 19.284], [4.368, 3.63, 22.621], [8.925, 1.668, 22.62], [0.911, 0.34, 20.514], [7.377, 1.093, 19.713], [7.049, 5.004, 23.365], [6.282, 0.18, 21.53], [7.351, 4.741, 14.41], [10.005, 7.281, 22.584], [7.451, 7.994, 24.396], [6.176, 6.868, 23.444], [5.226, 1.102, 17.426], [10.119, 10.422, 22.33], [1.743, 3.803, 22.331], [2.22, 8.899, 24.285], [7.034, 2.275, 22.089], [9.364, 3.05, 12.545], [0.865, 7.174, 24.045], [1.962, 7.063, 22.346], [3.686, 5.141, 16.966], [6.25, 7.688, 20.408], [2.395, 5.268, 20.245], [2.131, 5.278, 24.354], [1.081, 1.367, 17.096], [9.955, 3.901, 18.942], [9.677, 2.169, 16.911], [9.049, 2.034, 18.884], [3.235, 8.489, 20.706], [8.958, 5.491, 22.586], [5.579, 9.492, 19.22], [1.141, 3.655, 20.292], [4.995, 7.749, 12.476], [0.248, 8.906, 18.123], [3.262, 5.424, 22.646], [0.75, 3.636, 24.025], [4.674, 7.156, 18.995], [8.621, 8.791, 22.991], [10.134, 1.671, 24.313], [3.469, 8.837, 18.722], [10.367, 5.445, 20.92], [7.496, 3.068, 18.113], [7.618, 10.584, 22.989], [1.222, 6.994, 20.364], [10.155, 5.462, 24.366], [2.116, 10.398, 18.776], [5.635, 8.639, 22.208], [7.649, 7.057, 21.962], [10.108, 0.298, 18.732], [4.18, 7.014, 23.706], [4.546, 0.272, 22.893], [5.367, 3.993, 19.62], [1.593, 2.765, 18.481], [8.004, 3.724, 16.198], [2.182, 1.948, 20.806], [10.178, 6.958, 18.916], [0.926, 10.521, 23.919], [9.626, 3.498, 9.999], [4.409, 2.931, 15.634], [5.144, 6.467, 14.604], [9.894, 6.985, 11.415], [10.479, 9.198, 14.248], [1.675, 3.019, 13.011], [6.152, 9.686, 17.232], [0.931, 9.911, 16.461], [9.886, 4.201, 15.057], [6.216, 4.608, 16.649], [5.551, 0.41, 13.843], [9.25, 8.374, 16.86], [1.173, 4.932, 16.95], [8.712, 5.67, 17.047], [1.957, 2.339, 15.686], [1.936, 7.636, 18.324], [9.07, 5.167, 13.526], [1.762, 8.038, 11.594]]}, "run_times": ["melt and quench of 2 cells with the learned potential PET-MAD, 64 runs (162 atoms): 1,970 to 12,846 s each on 4 vCPUs (AMD EPYC, Intel Xeon).", "r²SCAN relaxation, 128 runs (162 atoms): 371 to 2,532 s each on 16 vCPUs (AMD EPYC, Intel Xeon).", "HSE06 single point, 4 runs (162 atoms): 584 to 1,464 s each on 16 vCPUs (AMD EPYC, Intel Xeon)."]}